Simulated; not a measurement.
{"formula": "Cu3Si", "space_group": "C2/m", "property": "optical response and colour of a metal", "method": {"name": "r²SCAN", "program": "dft", "known_error": "In our tests on 21 metals, its reflectance near 633 nm missed the measured one by 4 percentage points in the median, but by 19 to 28 in copper, TiN and AuAl₂, and in an earlier test by 38 in VN."}, "notes": ["The spectrum is that of independent particles, without local fields or spin–orbit coupling. The free electrons' damping isn't calculated, but taken as 0.1 eV. The transitions between bands are smeared by 0.1 eV, and their lifetimes, which would smooth peaks and dips, are left out.", "A reflectance is a flat surface's at normal incidence, and the colour is that of its mirror reflection in daylight. They and ε are means over polarisations. The film is free-standing and has that mean ε, and the sunlight is AM1.5G. The sphere is far smaller than the wavelength, and a value for a range is a mean over photon energy.", "r²SCAN puts the filled d bands of Cu too high, so any transitions from them begin too low, in a true metal by some tenths of an eV.", "The lowest plasmon is taken as the first energy at which ε₁ rises through zero with an ε₂ under 2, or under 5 if that zero is sharp. The strongest peak of energy loss can lie far higher. Over 8 eV ε₁ often grazes zero, so the plasmon can be many eV wide, and another zero could have counted. Its energy hasn't been tested against measurement."], "caution": "The crystal's structure or ground state is in some doubt; see the notes after the results.", "structure": {"cell": {"a": 8.354, "b": 2.612, "c": 4.361, "beta": 101.47}, "sites": [["Cu", "2a", 0, 0, 0], ["Cu", "4i", 0.2438, 0, 0.7443], ["Si", "2d", 0, 0.5, 0.5]], "relaxed_in": "r²SCAN", "starting_structure": "a calculated one from the Alexandria database"}, "values": {"unscreened_plasma_energy_of_free_electrons_eV": 7.49, "least_unscreened_plasma_energy_over_polarisations_eV": 6.97, "polarisation_of_plasmon_and_onset": "in the direction in which the crystal conducts best", "lowest_plasmon_eV": 17.91, "interband_onset_eV": null, "reflectance_percent": {"450 nm": 64, "550 nm": 63, "633 nm": 64, "650 nm": 64}, "permittivity_at_633_nm": {"ε1": -9.3, "ε2": 19}, "interband_ε2": {"0.5 eV": 34, "0.75 eV": 28, "1 eV": 27, "1.25 eV": 26, "1.5 eV": 21, "2 eV": 18, "3 eV": 11, "5 eV": 7.5}, "plasmonic_quality_−ε1/ε2_at_633_nm": 0.48, "colour_CIELAB": {"L*": 84, "a*": 1, "b*": 0, "C*": 1}, "sunlight_absorbed_by_an_opaque_piece_percent": 29, "daylight_through_a_10_nm_film_percent": 23, "width_of_hyperbolic_range_eV": 0.0, "absorption_of_a_small_sphere_in_water_um2_per_um3": {"400 to 700 nm": 15, "700 to 1350 nm": 4.3}, "mean_interband_ε2_from_800_to_2500_nm": 27}, "ground_state": {"method": "r²SCAN", "program": "dft", "energy_above_hull_meV_per_atom": 75, "magnetic_order": "none"}, "notes_on_the_results": {"notes": ["The free electrons' plasma energy is 7.49 eV (7.8 along b, 7.7 at 25° from c and 7.0 at 13° from a). The plasmon is given for light polarised in the direction in which the crystal conducts best. That polarisation's ε₁ first rises through zero at 4.30 eV, but with an ε₂ of 5.0 that is too damped to count as a plasmon. The lowest zero that is sharp, or has little loss, is the plasmon at 17.91 eV.", "Up to 8 eV, the mean ε₂ of the transitions between bands has a local peak of 9.0 at 5.4 eV. For light polarised in the direction in which the crystal conducts best, the ε₂ of the transitions between bands is already over 1 at 0.3 eV, the lowest energy that is looked at, so no onset is given. A clear window, in which it stays under 1 just above the plasmon, is looked for only where the plasmon lies under 5 eV.", "At 633 nm, by axis, ε is −17 + 17i along b, −9.6 + 22i at 26° from c and −0.72 + 19i at 14° from a. Depending on the polarisation, the reflectance runs from 54 to 74%, a contrast of 20 points.", "Between 0.5 and 5 eV, a small sphere of it in water absorbs with its most prominent peak at 4.00 eV, where its cross-section for each volume is 65 μm² per μm³ and ε is −1.9 + 5.2i for the polarisation that absorbs most. The sphere's plasmon needs ε₁ near −3.5 and a small ε₂.", "From 4.30 eV to 5.42 eV, ε₁ is negative for one polarisation and positive for another. But to count as hyperbolic it has to be larger in size than ε₂ in both, and no such range is 0.05 eV wide. Within that stretch it comes nearest at 4.64 eV, where ε is −2.0 + 7.9i at 10° from a and 2.0 + 6.0i along b.", "The remaining notes are on the crystal's structure and ground state.", "Another structure of this formula, one built by analogy in space group Pmmn, lies 62 meV per atom below the crystal."]}, "run_times": {"this_property": ["r²SCAN single point with independent-particle optics (4 atoms, 1,280 k-points, 16 empty bands): 40 min on 4 vCPUs (AMD EPYC)."]}}